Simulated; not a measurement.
{"property": "XPS core-level shifts at a defect", "host": "diamond", "formula": "C", "space_group": "Fd-3m", "defect": "Mg on a site of C next to S on a site of C", "symbol": "Mg_C–S_C(-2)", "charge": -2, "series": ["Core-level shifts of Mg in diamond", "Core-level shifts of S in diamond", "Core-level shifts of the host's atoms around a guest on a site of C next to S on a site of C in diamond"], "method": "Every value is calculated by DFT, and not measured, in the plane-wave PAW program VASP 6.6.1. The cell has 216 sites, on a lattice from r²SCAN in our DFT code, with one mean-value k-point, a cutoff of 410 eV and the PAW files C, Mg_GW and S_GW. The start is the lowest state of this charge in an earlier search of many sites, shapes and spins, in r²SCAN and HSE06. Its relaxation is in the meta-GGA r²SCAN, as a closed shell. That state's bonds, charges and core levels are used to choose at most three atoms, within 5.5 Å of the defect. On that structure, r²SCAN, the screened hybrid HSE06 and the GGA PBEsol give each one's binding energy as the difference of two total energies (ΔSCF), without and with a whole core hole. Its electron leaves the cell, the valence electrons relax, and the atoms and the other core electrons are held. The hole has no spin, and there is no spin–orbit coupling. Such an energy holds a constant of the PAW file, so only its shift is given, from a reference in the same supercell. Our own code aligns each cell with the perfect one by its far atoms' core levels, and takes out the potential of a charged defect's images, as Kumagai and Oba's point charges (Phys. Rev. B 89, 195205) in the crystal's calculated static permittivity. The warm-ups start from neutral atoms' density, which in a charged cell draws a harmless warning from VASP's mixer (BRMIX).", "definitions": "A positive shift is to a higher binding energy. It's that between two peaks of one sample, with one Fermi level, in the limit of few defects. A defect that moves the Fermi level also moves all the peaks together, which isn't counted. A charged defect's own potential is counted, with no screening by free carriers or by a nearby defect of the other sign. The initial-state part is from the Kohn–Sham core level in the ground state, and the screening part is the rest, which is negative where the electrons screen the hole better than at the reference. The final state is the one that an SCF with a closed shell reached, and there are no satellites, widths or intensities. Few atoms lie beside a dilute defect, so a shift doesn't show that its peak could be seen. A small v is a vacancy.", "lab_check": "This method missed its lab check, whose mark was a mean miss of 25%. On 36 shifts of a host's atom with one or two known bonds changed, r²SCAN's mean miss was 0.63 eV, or 56% of the measured shifts' mean size (59% in HSE06 and 52% in PBEsol). Of the 34 that were measured at 0.3 eV or more, it gave 33 the right sign and 1 almost no shift, but it gave the smaller shift of Si–H in silicon the wrong sign. All are lines of O, C, Si, Ge or As, so no metal's line was checked, and none was measured at a lone defect in a bulk crystal. They are of the same bond at a surface, at an interface or in a film, where its strain, screening and charge differ. Our shift was too large in 13 of the 14 where our defect was charged (mostly O–H), and too small in 15 of the 22 where it was neutral. On 6 shifts between two forms of a guest, mostly in heavily doped or implanted samples, r²SCAN's mean miss was 2.55 eV (89%), with every sign right. Most of that miss is from two shifts in SiO₂ between forms of opposite charge, which it made about 2.5 times too large.", "known_error": "In our tests in r²SCAN, a cell about twice as large moved 35 shifts at 16 charged defects by a mean 0.02 eV (1.5% of their mean size) and at most 0.08, and 12 shifts at 6 neutral ones by a mean 0.04 eV (6%) and at most 0.15, at a deep defect in silicon. A cutoff of 600 eV with harder PAW files for the light elements moved 20 shifts by a mean 0.01 eV (0.7%). Like atoms' core levels in the perfect cells differ by up to 0.04 eV, and mostly by under 0.01, so a shift of under 0.1 eV means little. Searching 61 defects again, with three times the random moves, found a lower state at 7 of their 183 stable charges (4%).", "notes": ["A list of an atom's neighbours stops at twelve or fourteen, and may skip mere contacts, so more atoms can lie within its range of lengths.", "With one k-point, atoms that should be alike beside a deep defect in silicon can differ in their places and shifts, and the most shifted of them is the one given. This host has shown the same error.", "In our test on one pair of gas molecules, the frozen core of this PAW file for Mg made the Mg 2p shift 13% larger than all-electron ΔSCF's in PySCF.", "In our tests on a few gas molecules, the frozen core of this PAW file for S made S 2p shifts about 6% larger than all-electron ΔSCF's in PySCF."], "lines": [{"line": "Mg 2p", "atom": "Mg1", "which": "the defect's own Mg", "neighbours_in_r²SCAN": "9 C at 1.81 to 2.33 Å and 1 S at 2.18 Å", "against": "the line of Mg_C(-2) in the same crystal", "shift_eV": {"r²SCAN": 1.38, "HSE06": 1.36, "PBEsol": 1.33}, "agreement_between_methods": "The three methods agree on the sign. They span 0.05 eV, or 4% of their mean size.", "parts_in_r²SCAN_eV": {"initial_state": 1.36, "screening": 0.02}, "alignment_and_images_included_in_r²SCAN_eV": 0.11, "reference_sites_in_r²SCAN": [{"neighbours": "14 C at 1.83 to 2.56 Å"}]}, {"line": "S 2p", "atom": "S2", "which": "the defect's own S", "neighbours_in_r²SCAN": "4 C at 1.75 to 1.94 Å and 1 Mg at 2.18 Å", "against": "the line of S_C(+2) in the same crystal", "shift_eV": {"r²SCAN": -7.36, "HSE06": -7.46, "PBEsol": -7.22}, "agreement_between_methods": "The three methods agree on the sign. They span 0.24 eV, or 3% of their mean size.", "parts_in_r²SCAN_eV": {"initial_state": -7.33, "screening": -0.03}, "alignment_and_images_included_in_r²SCAN_eV": -2.5, "reference_sites_in_r²SCAN": [{"neighbours": "4 C at 1.70 Å"}]}, {"line": "C 1s", "atom": "C5", "which": "the C whose bonds the defect changes most, or one of several such, which is on or near a site of its own, 1.8 Å from the nearest part of the defect", "neighbours_in_r²SCAN": "2 C at 1.42 Å, 1 Mg at 1.81 Å and 1 S at 1.83 Å", "against": "the line of C in the perfect crystal", "shift_eV": {"r²SCAN": -6.24, "HSE06": -6.42, "PBEsol": -6.0}, "agreement_between_methods": "The three methods agree on the sign. They span 0.42 eV, or 7% of their mean size.", "parts_in_r²SCAN_eV": {"initial_state": -5.71, "screening": -0.53}, "alignment_and_images_included_in_r²SCAN_eV": -1.11, "reference_sites_in_r²SCAN": [{"neighbours": "4 C at 1.54 Å"}]}], "structure_in_r²SCAN": {"shape": "One Mg lies 0.99 Å from a 4-fold site of C, with 9 C at 1.81 to 2.33 Å and 1 S at 2.18 Å. One S lies 0.37 Å from a 4-fold site of C, with 4 C at 1.75 to 1.94 Å and 1 Mg at 2.18 Å. Those two atoms are 2.18 Å apart. Of the host's other atoms, these have drawn apart: C–C from 1.54 to 2.48 Å.", "largest_force_eV_per_Å": 0.02, "triplet_above_the_closed_shell_at_this_structure_and_k_point_eV": 1.82, "nearest_and_most_shifted_atoms": {"columns": "atom, x, y and z (Å from the defect's middle), and initial-state shift (eV; C 1s, Mg 2p and S 2p) from its own site in the perfect crystal, or for one of the defect's own atoms from its reference", "rows": ["Mg1 0.637 -0.637 0.618 +1.36", "S2 -0.637 0.637 -0.618 -7.33", "C3 -1.865 -0.088 -1.633 -1.40", "C4 0.088 1.866 -1.634 -1.40", "C5 0.592 -0.592 -1.190 -5.71", "C6 -1.078 -1.017 1.250 -4.20", "C7 1.017 1.079 1.249 -4.20", "C8 1.947 -1.947 0.379 -4.49", "C9 -1.861 1.862 0.260 -2.83", "C10 -0.073 -1.826 2.076 -1.29", "C11 1.827 0.074 2.076 -1.29", "C12 0.922 -2.718 1.162 -1.43", "C13 2.718 -0.922 1.162 -1.44", "C14 0.875 -0.874 2.928 -0.99", "C15 0.930 0.981 -2.555 -1.54", "C16 -0.981 -0.930 -2.555 -1.54", "C17 1.757 0.064 -1.673 -1.99", "C18 -0.064 -1.758 -1.673 -1.99", "C19 -1.832 -1.814 0.257 -1.70"]}, "references": {"Mg_C(-2)": "One Mg lies on a 4-fold site of C, with 12 C at 1.83 to 2.56 Å.", "S_C(+2)": "One S lies on a 4-fold site of C, with 4 C at 1.70 Å."}, "primitive_cell_Å": ["0.0000 1.7799 -1.7799", "-1.7799 -1.7799 0.0000", "0.0000 1.7799 1.7799"], "supercell_matrix": [[-3, 0, 3], [-3, 0, -3], [-3, -6, -3]], "nearest_image_Å": 10.7}, "run_times": ["r²SCAN relaxation in VASP, with core levels and a triplet's single point, 3 runs (216 atoms): 302 to 728 s each on 16 vCPUs (AMD EPYC, Intel Xeon).", "r²SCAN relaxation of the perfect cell in VASP, with core levels and Bader charges (216 atoms): 156 s on 16 vCPUs (AMD EPYC).", "r²SCAN single point in VASP, and its Bader charges in critic2 (216 atoms): 141 s on 16 vCPUs (AMD EPYC).", "r²SCAN single points without a core hole and with each, in VASP, from a semilocal warm-up, 4 runs (216 atoms): 184 to 654 s each on 16 vCPUs (AMD EPYC, Intel Xeon).", "HSE06 single point without a core hole, in VASP, from a semilocal warm-up, 4 runs (216 atoms): 373 to 489 s each on 16 vCPUs (AMD EPYC, Intel Xeon).", "HSE06 single point with a core hole, in VASP, from a semilocal warm-up, 6 runs (216 atoms): 237 to 689 s each on 16 vCPUs (AMD EPYC, Intel Xeon).", "PBEsol single points without a core hole and with each, in VASP, from a semilocal warm-up, 4 runs (216 atoms): 91 to 288 s each on 16 vCPUs (AMD EPYC).", "PBEsol single point without a core hole, in VASP, from a semilocal warm-up (216 atoms): 80 s on 16 vCPUs (AMD EPYC)."]}